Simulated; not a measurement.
{"series": "on bare Cu(111): a precursor of Mo dissociates at its bond to Cl", "what_changes": "the rest of the precursor", "about": "These values are gathered from the members' own records, and the series may have further members that aren't given here. A pair of members is compared in the methods that have both. The methods disagree on it if two put it in opposite orders, each by more than any stated margin, and it's otherwise too close to tell if one is within that margin. Signs are counted likewise. A percentage is null where the mean size is within the margin. Agreement between methods doesn't show that they're right.", "quantities": [{"quantity": "the barrier from the lowest earlier minimum on the surface to the saddle, in eV", "methods_and_checks": ["Plane-wave PAW DFT on slabs in the DFT code, with no zero-point terms. A learned potential proposed the structures, r²SCAN+rVV10 converged them, and any other method is a single point on those. This sort of step missed our check against measurements. Against 10 barriers from the gas to the dissociation of H₂, CH₄ and NH₃ on elemental metals, derived from experiments, r²SCAN+rVV10 was off by 0.34 eV on average (55% of their mean size), and too low in 9. Of 24 differences over 0.3 eV between those cases, r²SCAN+rVV10 had the right sign in 24, and was off by 0.26 eV (35%) on average. Most of the references are for a rigid face, where ours relaxes. That of H₂ on Ru is on the way in from the gas, where ours is a later saddle. No precursor was checked. RPBE has no dispersion term, so can put a state that dispersion binds, as it does a large adsorbed molecule, far too high. The methods' agreement is therefore also counted without it."], "members": [{"member": "MoCl₅", "r²SCAN+rVV10": 0.26, "rev-vdW-DF2": 0.23, "RPBE": 0.2}, {"member": "MoOCl₄", "note": "Its own record lists a doubt. Its path starts with one bond already parted, for which no saddle was located.", "r²SCAN+rVV10": 0.01, "rev-vdW-DF2": 0.02, "RPBE": -0.01}, {"member": "MoO₂Cl₂", "note": "Only a later part of the step has a saddle."}], "agreement": {"margin": 0.03, "all methods but RPBE": {"on_each_member's_sign": {"agree": 1, "disagree": 0, "too_close_to_tell": 1}, "on_each_pair's_order": {"agree": 1, "disagree": 0}}, "all methods": {"on_each_member's_sign": {"agree": 1, "disagree": 0, "too_close_to_tell": 1}, "on_each_pair's_order": {"agree": 1, "disagree": 0}}, "rev-vdW-DF2 against r²SCAN+rVV10": {"on_each_member's_sign": {"agree": 1, "disagree": 0, "too_close_to_tell": 1}, "on_each_pair's_order": {"agree": 1, "disagree": 0}, "mean_difference": -0.01, "mean_absolute_difference_as_percent_of_the_mean_size": 14.8, "mean_absolute_difference_in_changes_between_members_as_percent_of_their_mean_size": 16.0}, "RPBE against r²SCAN+rVV10": {"on_each_member's_sign": {"agree": 1, "disagree": 0, "too_close_to_tell": 1}, "on_each_pair's_order": {"agree": 1, "disagree": 0}, "mean_difference": -0.04, "mean_absolute_difference_as_percent_of_the_mean_size": 29.6, "mean_absolute_difference_in_changes_between_members_as_percent_of_their_mean_size": 16.0}}}, {"quantity": "the largest rise on the whole way from the reactants to the products, any desorption included, in eV", "methods_and_checks": ["Plane-wave PAW DFT on slabs in the DFT code, with no zero-point terms. A learned potential proposed the structures, r²SCAN+rVV10 converged them, and any other method is a single point on those. This sort of step missed our check against measurements. Against 10 barriers from the gas to the dissociation of H₂, CH₄ and NH₃ on elemental metals, derived from experiments, r²SCAN+rVV10 was off by 0.34 eV on average (55% of their mean size), and too low in 9. Of 24 differences over 0.3 eV between those cases, r²SCAN+rVV10 had the right sign in 24, and was off by 0.26 eV (35%) on average. Most of the references are for a rigid face, where ours relaxes. That of H₂ on Ru is on the way in from the gas, where ours is a later saddle. No precursor was checked. RPBE has no dispersion term, so can put a state that dispersion binds, as it does a large adsorbed molecule, far too high. The methods' agreement is therefore also counted without it."], "members": [{"member": "MoCl₅", "r²SCAN+rVV10": 0.26, "rev-vdW-DF2": 0.23, "RPBE": 0.2}, {"member": "MoOCl₄", "note": "Its own record lists a doubt. Its path starts with one bond already parted, for which no saddle was located.", "r²SCAN+rVV10": 0.01, "rev-vdW-DF2": 0.02, "RPBE": -0.01}, {"member": "MoO₂Cl₂", "note": "Only a later part of the step has a saddle."}], "agreement": {"margin": 0.03, "all methods but RPBE": {"on_each_member's_sign": {"agree": 1, "disagree": 0, "too_close_to_tell": 1}, "on_each_pair's_order": {"agree": 1, "disagree": 0}}, "all methods": {"on_each_member's_sign": {"agree": 1, "disagree": 0, "too_close_to_tell": 1}, "on_each_pair's_order": {"agree": 1, "disagree": 0}}, "rev-vdW-DF2 against r²SCAN+rVV10": {"on_each_member's_sign": {"agree": 1, "disagree": 0, "too_close_to_tell": 1}, "on_each_pair's_order": {"agree": 1, "disagree": 0}, "mean_difference": -0.01, "mean_absolute_difference_as_percent_of_the_mean_size": 14.8, "mean_absolute_difference_in_changes_between_members_as_percent_of_their_mean_size": 16.0}, "RPBE against r²SCAN+rVV10": {"on_each_member's_sign": {"agree": 1, "disagree": 0, "too_close_to_tell": 1}, "on_each_pair's_order": {"agree": 1, "disagree": 0}, "mean_difference": -0.04, "mean_absolute_difference_as_percent_of_the_mean_size": 29.6, "mean_absolute_difference_in_changes_between_members_as_percent_of_their_mean_size": 16.0}}}, {"quantity": "the saddle's energy from the gas, in eV", "methods_and_checks": ["Plane-wave PAW DFT on slabs in the DFT code, with no zero-point terms. A learned potential proposed the structures, r²SCAN+rVV10 converged them, and any other method is a single point on those. This sort of step missed our check against measurements. Against 10 barriers from the gas to the dissociation of H₂, CH₄ and NH₃ on elemental metals, derived from experiments, r²SCAN+rVV10 was off by 0.34 eV on average (55% of their mean size), and too low in 9. Of 24 differences over 0.3 eV between those cases, r²SCAN+rVV10 had the right sign in 24, and was off by 0.26 eV (35%) on average. Most of the references are for a rigid face, where ours relaxes. That of H₂ on Ru is on the way in from the gas, where ours is a later saddle. No precursor was checked. RPBE has no dispersion term, so can put a state that dispersion binds, as it does a large adsorbed molecule, far too high. The methods' agreement is therefore also counted without it."], "members": [{"member": "MoCl₅", "r²SCAN+rVV10": -3.57, "rev-vdW-DF2": -2.39, "RPBE": -0.62}, {"member": "MoOCl₄", "note": "Its own record lists a doubt. Its path starts with one bond already parted, for which no saddle was located.", "r²SCAN+rVV10": -3.09, "rev-vdW-DF2": -2.13, "RPBE": -0.39}, {"member": "MoO₂Cl₂", "note": "Only a later part of the step has a saddle."}], "agreement": {"margin": 0.03, "all methods but RPBE": {"on_each_member's_sign": {"agree": 2, "disagree": 0}, "on_each_pair's_order": {"agree": 1, "disagree": 0}}, "all methods": {"on_each_member's_sign": {"agree": 2, "disagree": 0}, "on_each_pair's_order": {"agree": 1, "disagree": 0}}, "rev-vdW-DF2 against r²SCAN+rVV10": {"on_each_member's_sign": {"agree": 2, "disagree": 0}, "on_each_pair's_order": {"agree": 1, "disagree": 0}, "mean_difference": 1.07, "mean_absolute_difference_as_percent_of_the_mean_size": 32.1, "mean_absolute_difference_in_changes_between_members_as_percent_of_their_mean_size": 45.8}, "RPBE against r²SCAN+rVV10": {"on_each_member's_sign": {"agree": 2, "disagree": 0}, "on_each_pair's_order": {"agree": 1, "disagree": 0}, "mean_difference": 2.82, "mean_absolute_difference_as_percent_of_the_mean_size": 84.8, "mean_absolute_difference_in_changes_between_members_as_percent_of_their_mean_size": 52.1}}}, {"quantity": "the adsorption energy, in eV", "methods_and_checks": ["Plane-wave PAW DFT on slabs in the DFT code, with no zero-point terms. A learned potential proposed the structures, r²SCAN+rVV10 converged them, and any other method is a single point on those. This sort of step missed our check against measurements. Against 10 barriers from the gas to the dissociation of H₂, CH₄ and NH₃ on elemental metals, derived from experiments, r²SCAN+rVV10 was off by 0.34 eV on average (55% of their mean size), and too low in 9. Of 24 differences over 0.3 eV between those cases, r²SCAN+rVV10 had the right sign in 24, and was off by 0.26 eV (35%) on average. Most of the references are for a rigid face, where ours relaxes. That of H₂ on Ru is on the way in from the gas, where ours is a later saddle. No precursor was checked. RPBE has no dispersion term, so can put a state that dispersion binds, as it does a large adsorbed molecule, far too high. The methods' agreement is therefore also counted without it."], "members": [{"member": "MoCl₅", "r²SCAN+rVV10": -3.83, "rev-vdW-DF2": -2.62, "RPBE": -0.82}, {"member": "MoO₂Cl₂", "note": "Its own record lists a doubt. Its path starts with one bond already parted, for which no saddle was located.", "r²SCAN+rVV10": -1.45, "rev-vdW-DF2": -0.87, "RPBE": 0.49}], "agreement": {"margin": 0.03, "all methods but RPBE": {"on_each_member's_sign": {"agree": 2, "disagree": 0}, "on_each_pair's_order": {"agree": 1, "disagree": 0}}, "all methods": {"on_each_member's_sign": {"agree": 1, "disagree": 1}, "on_each_pair's_order": {"agree": 1, "disagree": 0}}, "rev-vdW-DF2 against r²SCAN+rVV10": {"on_each_member's_sign": {"agree": 2, "disagree": 0}, "on_each_pair's_order": {"agree": 1, "disagree": 0}, "mean_difference": 0.895, "mean_absolute_difference_as_percent_of_the_mean_size": 33.9, "mean_absolute_difference_in_changes_between_members_as_percent_of_their_mean_size": 26.5}, "RPBE against r²SCAN+rVV10": {"on_each_member's_sign": {"agree": 1, "disagree": 1}, "on_each_pair's_order": {"agree": 1, "disagree": 0}, "mean_difference": 2.48, "mean_absolute_difference_as_percent_of_the_mean_size": 93.8, "mean_absolute_difference_in_changes_between_members_as_percent_of_their_mean_size": 45.0}}}, {"quantity": "the reaction energy, in eV", "methods_and_checks": ["Plane-wave PAW DFT on slabs in the DFT code, with no zero-point terms. A learned potential proposed the structures, r²SCAN+rVV10 converged them, and any other method is a single point on those. This sort of step missed our check against measurements. Against 10 barriers from the gas to the dissociation of H₂, CH₄ and NH₃ on elemental metals, derived from experiments, r²SCAN+rVV10 was off by 0.34 eV on average (55% of their mean size), and too low in 9. Of 24 differences over 0.3 eV between those cases, r²SCAN+rVV10 had the right sign in 24, and was off by 0.26 eV (35%) on average. Most of the references are for a rigid face, where ours relaxes. That of H₂ on Ru is on the way in from the gas, where ours is a later saddle. No precursor was checked. RPBE has no dispersion term, so can put a state that dispersion binds, as it does a large adsorbed molecule, far too high. The methods' agreement is therefore also counted without it."], "members": [{"member": "MoCl₅", "r²SCAN+rVV10": -4.22, "rev-vdW-DF2": -2.87, "RPBE": -0.84}, {"member": "MoOCl₄", "note": "Its own record lists a doubt.", "r²SCAN+rVV10": -3.34, "rev-vdW-DF2": -2.32, "RPBE": -0.5}, {"member": "MoO₂Cl₂", "note": "Its own record lists a doubt.", "r²SCAN+rVV10": -1.91, "rev-vdW-DF2": -1.23, "RPBE": 0.18}], "agreement": {"margin": 0.03, "all methods but RPBE": {"on_each_member's_sign": {"agree": 3, "disagree": 0}, "on_each_pair's_order": {"agree": 3, "disagree": 0}}, "all methods": {"on_each_member's_sign": {"agree": 2, "disagree": 1}, "on_each_pair's_order": {"agree": 3, "disagree": 0}}, "rev-vdW-DF2 against r²SCAN+rVV10": {"on_each_member's_sign": {"agree": 3, "disagree": 0}, "on_each_pair's_order": {"agree": 3, "disagree": 0}, "mean_difference": 1.02, "mean_absolute_difference_as_percent_of_the_mean_size": 32.2, "mean_absolute_difference_in_changes_between_members_as_percent_of_their_mean_size": 29.0}, "RPBE against r²SCAN+rVV10": {"on_each_member's_sign": {"agree": 2, "disagree": 1}, "on_each_pair's_order": {"agree": 3, "disagree": 0}, "mean_difference": 2.77, "mean_absolute_difference_as_percent_of_the_mean_size": 87.8, "mean_absolute_difference_in_changes_between_members_as_percent_of_their_mean_size": 55.8}}}]}